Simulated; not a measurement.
{"formula": "VRuRh4", "space_group": "Cmmm", "property": "electric field gradients and quadrupole couplings", "method": {"name": "r²SCAN", "program": "dft", "known_error": "In our tests on 74 crystals, 83 quadrupole couplings of various elements lay typically 10% from the measured ones, and within 25% four times in five, though small ones can be far off."}, "notes": ["The gradients are for atoms at rest. Vzz is the tensor's principal value of largest size. A coupling is the size of eQVzz/h, for the isotope's tabulated quadrupole moment Q (Stone, IAEA, INDC(NDS)-0833, 2021). A site's number counts its element's sites in the structure's order."], "caution": "Some of these results are doubtful; see the notes after them.", "values": {"sites": {"V": {"Vzz_1e21_V_per_m2": 0.48, "asymmetry": 0.46, "Vzz_axis": "along c", "isotope": "51V", "quadrupole_coupling_size_MHz": 0.609, "highest_NQR_line_MHz": 0.128}, "Ru": {"Vzz_1e21_V_per_m2": -2.96, "asymmetry": 0.28, "isotope": "101Ru", "quadrupole_coupling_size_MHz": 32.9, "highest_NQR_line_MHz": 9.73}, "Rh1": {"Vzz_1e21_V_per_m2": 1.75, "asymmetry": 0.29}, "Rh2": {"Vzz_1e21_V_per_m2": 2.47, "asymmetry": 0.38}}}, "structure": {"cell": {"a": 3.776, "b": 11.371, "c": 3.782}, "sites": [["V", "2a", 0, 0, 0], ["Ru", "2c", 0.5, 0, 0.5], ["Rh", "4i", 0, 0.3384, 0], ["Rh", "4j", 0, 0.1625, 0.5]], "relaxed_in": "r²SCAN", "starting_structure": "a calculated one from the Alexandria database"}, "ground_state": {"method": "r²SCAN", "program": "dft", "energy_above_hull_meV_per_atom": 46, "magnetic_order": "none"}, "notes_on_the_results": {"notes": ["By Löwdin's projections, V's d orbitals hold 3.78 electrons, and dxy + dx²−y² − (dxz + dyz)/2 − dz² is +0.01, with z along the axis of Vzz. These counts move charge from anions to cations, so they compare only between sites with like neighbours, and to about 0.03 electron. A positive imbalance makes Vzz more positive, but uneven p orbitals, which aren't counted, often outweigh it.", "At Ru, Rh1 and Rh2, a coarser mesh of k-points may change the gradient by up to a quarter, or by 0.04 × 10²¹ V/m² where it is small."]}, "run_times": {"this_property": ["r²SCAN single point with electric field gradients (6 atoms, 4,500 k-points): 18 s on 16 vCPUs (AMD EPYC).", "r²SCAN single point with electric field gradients (6 atoms, 2,304 k-points): 47 s on 4 vCPUs (Intel Xeon).", "r²SCAN single point (6 atoms, 972 k-points): 31 s on 4 vCPUs (Intel Xeon).", "Together these used 10 vCPU-minutes."]}}